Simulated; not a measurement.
{"formula": "TlAgI2", "space_group": "I4/mcm", "property": "lattice thermal conductivity", "of": {"temperature_K": 600}, "method": {"name": "the phonons' Boltzmann equation with three-phonon, four-phonon and isotope scattering, and wave-like tunnelling between branches, on forces from r²SCAN+rVV10", "program": "The DFT code, phono3py 4.13 and FourPhonon 1.3, with our own scripts for the force constants", "known_error": "In our tests near 300 K, some in PBEsol, crystals that were too anharmonic for this method or had imaginary modes came out at 0.3 to 4 times the measured value."}, "notes": ["Wavevectors q are in the reciprocal axes of the conventional cell.", "The vibrations are calculated without spin–orbit coupling, which can shift them with such heavy atoms.", "The remaining notes are on the crystal's structure and ground state.", "r²SCAN+rVV10 puts Cu's and Ag's filled d levels too high, so such a compound's gap is typically 1 to 2 eV too narrow, and can close.", "With spin–orbit coupling a gap in r²SCAN+rVV10 is usually too narrow, so it needn't be nearer the real one than the gap without."], "caution": "Some of these results are doubtful; see the notes after them.", "structure": {"cell": {"a": 8.285, "c": 7.673}, "sites": [["Tl", "4a", 0, 0, 0.25], ["Ag", "4b", 0, 0.5, 0.25], ["I", "8h", 0.1821, 0.6821, 0]], "relaxed_in": "r²SCAN+rVV10", "starting_structure": "a measured one from the Crystallography Open Database"}, "values": {"conductivity_W_per_m_K": null}, "measured": ["The measured thermal conductivity of the lattice is 0.25 W/(m K), at 300 K, by a physical property measurement system, on a polycrystal (Zeng et al., arXiv:2310.01838, 2023).", "Defects scatter too, so a real sample's value tends to lie below a perfect crystal's."], "ground_state": {"method": "r²SCAN+rVV10", "program": "dft", "energy_above_hull_meV_per_atom": 0, "magnetic_order": "none"}, "notes_on_the_results": {"notes": ["The conductivity isn't settled, since in displacements as large as thermal motion's at 600 K the cubic forces are 44.1% of the harmonic ones, and we trust force constants of the lattice at rest only up to 30%. The fitted force constants give no imaginary phonon.", "Its phonons' widths are on average 39.0% of their frequencies, counting none as over 100%, where we trust this perturbation theory only up to 8%. Without four-phonon scattering, whose calculated rates are unsure once they are so high, the mean width would be 25.1%. The solution itself came to 0.19 W/(m K), as a mean over directions. That and the figures below may be far off, and count as no values. In our tests, crystals that were too anharmonic mostly came out at 0.4 to 0.9 times their measured conductivities, but CuI at 4 times. The force constants were fitted to the forces in 90 randomly displaced supercells, with Born charges found by perturbation theory with r²SCAN.", "By direction, the solution came to 0.18 W/(m K) in the plane of a and b, and 0.21 along c.", "The heat capacity is 1.26 MJ/(m³ K). In displacements as large as classical thermal motion's, the cubic forces are 44% of the harmonic ones. The strongest bonds set that figure, which says little of a loosely held atom. Over all the modes, most of which carry little heat, the phonons' widths are on average 39.0% of their frequencies, and would be 25.1% without four-phonon scattering. Four-phonon collisions make 33% of the scattering of those that carry the heat.", "Half of the heat is carried by phonons below 15 cm⁻¹, and nine tenths below 46, in a spectrum that reaches 133. Half is carried by free paths of over 5.1 nm, in modes that hold 0.48% of the heat capacity. Half is carried by phonons that are faster than 1.0 km/s, and half by those that live longer than 4.1 ps. These medians follow whichever modes still carry the heat, so more scattering can raise them.", "By frequency, in steps of 10 cm⁻¹ from zero, the shares of the heat are 31, 34, 14, 6, 8, 2 and 1%, with 5% above 70. By branch, counted from the lowest at each wavevector, the first 6 carry 30, 23, 22, 1, 4 and 1%, and the other 18 together 19%.", "These are the 8 modes with the largest shares of the heat on this mesh of 1,458 wavevectors, each with its number of equivalent wavevectors, its frequency, speed and lifetime, and their joint share: branch 3 at q = (1/9, 0, 0), ×4, 10 cm⁻¹, 2.2 km/s, 14 ps, 6.0%; branch 1 at q = (1/9, 0, 0), ×4, 5 cm⁻¹, 1.1 km/s, 39 ps, 4.2%; branch 1 at q = (1/9, 0, 1/9), ×8, 8 cm⁻¹, 1.1 km/s, 20 ps, 4.0%; branch 3 at q = (1/9, 0, 1/9), ×8, 15 cm⁻¹, 2.1 km/s, 5.4 ps, 3.9%; branch 3 at q = (0, 0, 1/9), ×2, 12 cm⁻¹, 2.4 km/s, 9.7 ps, 2.7%; branch 1 at q = (1/9, 1/9, 0), ×4, 7 cm⁻¹, 1.0 km/s, 31 ps, 2.6%; branch 1 at q = (1/9, 1/9, 1/9), ×8, 9 cm⁻¹, 1.0 km/s, 17 ps, 2.6%; branch 3 at q = (1/9, 1/9, 0), ×4, 15 cm⁻¹, 2.2 km/s, 5.8 ps, 2.2%. The modes nearest Γ also stand for the longer waves that the mesh misses, so their shares, and those of the lowest frequencies, depend on the mesh. The four-phonon rates are sampled at random, so the lifetime and share of a mode that is scattered mostly that way can be far off.", "It would be 25% higher without four-phonon scattering, the same with one isotope of each element, and the same by relaxation times. Tunnelling between modes gives 54% of it, or 0.10 W/(m K), which is left out of the shares of the heat above. Our own correction for the longest sound waves, which phono3py's mesh samples poorly, gives 7% of the conductivity. In grains of 100 nm, whose walls scatter every phonon, it is 0.18 W/(m K), or 95% as much. That includes 0.10 W/(m K) of tunnelling, which was calculated again with the walls' scattering added to the modes' widths. Of the heat in those grains, tunnelling aside, half is carried below 16 cm⁻¹ and nine tenths below 47, and the lowest three branches carry 72%. With tunnelling, the conductivity within such a grain is 0.17 W/(m K) along a, 0.17 along b and 0.20 along c. Tunnelling isn't calculated again for the mean values without four-phonon scattering and with one isotope of each element, but is held at 0.10 W/(m K).", "By the fitted force constants, the lowest optical mode at Γ is 24 cm⁻¹, moving the atoms mostly perpendicular to c, with 72% of its kinetic energy on Tl and 18% on Ag; and the lowest mode of the waves that double the cell, at q = (1/2, 1/2, 0), is 21 cm⁻¹, with 54% of its kinetic energy on Tl, 26% on Ag and 20% on I. Under 40 cm⁻¹ the fit can be off by tens of cm⁻¹, and can hide a weak instability. A mode can be low because its atoms are heavy, so these shares needn't show which atom is held most loosely.", "At 600 K its phonons are strongly damped. Heat then also shifts their frequencies, which is left out, and can change the value by a third or more.", "A separate calculation of its harmonic spectrum, by frozen waves, found no imaginary mode at its own wavevectors.", "The remaining notes are on the crystal's structure and ground state.", "An estimate puts this formula's other structure higher. It rests on a stored DFT result in the DFT code's r²SCAN, shifted by a fit to the scale of the DFT code's r²SCAN+rVV10. Only the shift depends on a structure that a learned potential relaxed."]}, "run_times": {"this_property": ["Drawing of randomly displaced supercells: 1 s on 4 vCPUs (Intel Xeon).", "r²SCAN+rVV10 single point, 51 runs: from 6 s (24 atoms, 12 k-points) to 31 s (40 atoms, 16 k-points) on 16 vCPUs, summing to 13 min.", "r²SCAN+rVV10 single point, 43 runs: from 16 s (32 atoms, 6 k-points) to 80 s (32 atoms, 12 k-points) on 4 vCPUs, summing to 26 min.", "r²SCAN DFPT permittivity and Born charges with their ground state (8 atoms, 4×4×4 k-mesh, further k-points of its own for the field's response): 70 s on 4 vCPUs (Intel Xeon Platinum 8259CL).", "phono3py and FourPhonon, phonon Boltzmann transport with three-phonon scattering and randomly sampled four-phonon processes, after a fit of force constants to given forces (8 atoms, 1,458 three-phonon q-points): 4.3 min on 16 vCPUs (AMD EPYC).", "Together these used 6.3 vCPU-hours."]}}